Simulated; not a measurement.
{"formula": "BaMnP2Se8", "space_group": "P-3", "property": "plasma frequency and Fermi velocity", "method": {"name": "r²SCAN+rVV10", "program": "The DFT code and BoltzTraP2 26.3.1", "known_error": "In our tests on 28 metals, its plasma frequencies missed the measured ones by 13% in the median and were mostly too high, most of all in the magnets Fe and FeSn, at 1.7 and 2.6 times the measured."}, "notes": ["BoltzTraP2 interpolated the bands from 374 irreducible k-points. The sums over the Fermi surface are at 300 K, without spin–orbit coupling. The plasma frequency is Drude's, unscreened. All electrons are taken to have one mean free path λ, which isn't calculated. Correlations that make electrons heavier are left out.", "These are the figures of the magnetic order that is given, and can change much with that order.", "The remaining notes are on the crystal's structure and ground state.", "r²SCAN+rVV10 can give a metal moments that are too large, or that the real one lacks, and can choose the wrong order."], "caution": "Some of these results are doubtful; see the notes after them.", "values": {"plasma_frequency_eV": 0.3, "rms_fermi_velocity_1e5_m_per_s": 1.25, "resistivity_times_mean_free_path_1e-16_ohm_m2": 775, "lowest_plasma_frequency_eV": 0.18, "highest_plasma_frequency_eV": 0.34, "resistivity_times_mean_free_path_along_best_axis_1e-16_ohm_m2": 610, "resistivity_times_mean_free_path_along_worst_axis_1e-16_ohm_m2": null, "spin_polarisation_of_current_percent": 97}, "structure": {"cell": {"a": 6.172, "c": 8.914}, "sites": [["Ba", "1a", 0, 0, 0], ["Mn", "1b", 0, 0, 0.5], ["P", "2d", "1/3", "2/3", 0.2666], ["Se", "2d", "1/3", "2/3", 0.0244], ["Se", "6g", 0.0184, 0.3299, 0.6697]], "relaxed_in": "r²SCAN+rVV10", "starting_structure": "a calculated one from the Alexandria database"}, "ground_state": {"method": "r²SCAN+rVV10", "program": "dft", "energy_above_hull_meV_per_atom": 104, "magnetic_order": "ferromagnetic", "kind_of_order_is_decided_in_this_method": false}, "notes_on_the_results": {"notes": ["The plasma frequency is 0.34 eV in the ab plane and 0.18 along c, with a root mean square of 0.30.", "The resistivity times λ is 610 × 10⁻¹⁶ Ω m² in the ab plane and 1700 along c, with a harmonic mean of 775. A product of over 999 isn't given as a value, since it is only rough, and the k-mesh's noise can make it far too low.", "The mean plasma frequency is 0.29 eV for the majority spin and 0.04 eV for the minority spin, which add in squares. In these sums the two spins have 0.05 and 0.00 states per eV and atom. With one relaxation time, the current's spin polarisation is 97%, in favour of the majority spin.", "A plasma frequency under 0.2 eV may be mostly the k-mesh's noise.", "In this method it has few carriers, whose number rests on a slight overlap of the bands, so these figures are only rough.", "The remaining notes are on the crystal's structure and ground state.", "The magnetic order is undecided, since the lowest states are too close to rank with confidence.", "The ground state's bands, in r²SCAN+rVV10, touch or overlap only slightly, and that functional can close a real gap."]}, "run_times": {"this_property": ["r²SCAN+rVV10 single point with band energies, 5 runs (12 atoms, 384 k-points, spin-polarised): from 32 s (bands at 52 k-points) to 63 s (bands at 320 k-points) on 16 vCPUs (AMD EPYC), summing to 4.1 min.", "BoltzTraP2, band interpolation and Boltzmann transport, 3 runs (12 atoms, 10 bands): from 2 s (52 irreducible k-points) to 3 s (374 irreducible k-points) on 4 vCPUs (AMD EPYC), summing to 7 s.", "Together these used 66 vCPU-minutes."]}}